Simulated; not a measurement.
{"formula": "FeRh3Zn2", "space_group": "P4/mmm", "property": "magnetic ground state among collinear orders", "method": {"name": "r²SCAN", "program": "dft", "known_error": "On metals of V to Ni other than oxides and halides in our tests, it told rightly whether a magnet has a net moment or is an antiferromagnet in 82 of 96, made strong magnets' net moments 14% too large on average, and gave moments to 13 of 22 that have no magnetic order. Its competing phases and elements may have used any of our builds. Put on one zero, their energies agreed within 0.13 meV per atom in nine of ten, but about one magnetic run in fifty ended in another state."}, "notes": ["The moments are spins alone, and a site's is that within a sphere whose radius is about 0.4 of its atom's shortest bond.", "A label such as Rh2 counts that element's sites, in the structure's order.", "Plain r²SCAN's moments in the antiferromagnetic metals that we tested were about right where the measured ones are large, but 1 to 2 μB too high where those are about 2 μB or less. Plain r²SCAN also gives moments, small or large, to many metals that have no magnetic order."], "caution": "Some of these results are doubtful; see the notes after them.", "values": {"magnetic_order": "antiferromagnetic", "kind_of_order_is_decided_in_this_method": true, "net_moment_μB_per_formula_unit": 0.0, "site_moments_μB": {"Fe": [3.45, -3.45], "Rh2": [0.71, -0.71]}, "list_of_orders": [{"order": "the ground state's order (spins opposed in none of the Fe–Fe pairs at 2.99 Å, none at 4.23 Å and all at 8.93 Å)", "energy_meV_per_magnetic_atom": -49}, {"order": "parallel spins", "energy_meV_per_magnetic_atom": 0}, {"order": "spins opposed in half of the Fe–Fe pairs at 2.99 Å, half at 4.23 Å and none at 8.93 Å", "energy_meV_per_magnetic_atom": 139}, {"order": "spins opposed in half of the Fe–Fe pairs at 2.99 Å, all at 4.23 Å and all at 8.93 Å", "energy_meV_per_magnetic_atom": 168}, {"order": "spins opposed in all of the Fe–Fe pairs at 2.99 Å, none at 4.23 Å and all at 8.93 Å", "energy_meV_per_magnetic_atom": 177}]}, "structure": {"cell": {"a": 3, "c": 8.882}, "sites": [["Fe", "1a", 0, 0, 0], ["Rh", "1d", 0.5, 0.5, 0.5], ["Rh", "2h", 0.5, 0.5, 0.1633], ["Zn", "2g", 0, 0, 0.3346]], "relaxed_in": "r²SCAN", "starting_structure": "a calculated one from the Alexandria database"}, "ground_state": {"method": "r²SCAN", "program": "dft", "energy_above_hull_meV_per_atom": 0}, "notes_on_the_results": {"notes": ["By their coarse meshes of k-points, the list's energies can be several meV off.", "Spins are parallel out to 8.48 Å, and opposed in all of the Fe–Fe pairs at 8.88 Å and in none at 9.00 Å. The spins form alternating (001) layers, 8.9 Å apart.", "This is the lowest state found from nine collinear starts. The list's distances and energies, per Fe, are from rougher runs with fewer k-points, on the structure relaxed from parallel spins. With the two compared states relaxed and with the full k-points, this state lies 46 meV per Fe below parallel spins. The list leaves out further states, from +187 up.", "The ground state leaves out spin–orbit coupling, which is strong on Rh, and can change or remove the moments, and with them the order and any gap."]}}